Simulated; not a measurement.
{"formula": "Gd4C2Br3", "space_group": "Pnma", "property": "orbital make-up of the electronic states", "method": {"name": "r²SCAN, with Löwdin's projections of the states", "program": "our DFT code", "known_error": "In our tests on 61 crystals, our DFT code and VASP agreed within 0.05 eV on a centre and 1 point on a share nine times in ten, but another choice of orbitals often changes a share by 10 to 60% of itself, and typically moves a centre by 0.1 eV, or by 0.3 for an early metal's d and 0.7 for a metal's p."}, "notes": ["Our DFT code projects the states on free atoms' orbitals, made orthogonal by Löwdin's method, and our own script averages over energy, so counts and shares are approximate.", "A shell's centre is the mean energy of the middle 80% of its filled states, over all its element's atoms, and its marks are the means around their 10% and 90% points. Its count includes its share of the bonds, so a formally empty shell has one too.", "r²SCAN puts Gd's filled 4f states about 3 eV too high, and its empty ones too low.", "Energies are from the Fermi level, and states are counted down to −12 eV, or −17 for Gd 5d, C 2p and Br 4p. A shell may have gaps between its marks, so its centre is a mean and needn't be a level. Weight in a distant band can pull a mark far out, and the centre too.", "Densities of states are of both spins, and are converged to about 5%, except beside narrow peaks and in dips. Those at the Fermi level are averaged over about 0.1 eV, so beside a steep edge they take in its tail.", "The rest of the states lies in shells that aren't named, such as most elements' outer s, or in no orbital, as between the atoms. Most metals' empty p shells aren't projected on, so their neighbours' counts and shares take in part of that weight.", "The d shell of Gd is wide enough to take in part of the neighbours' states, so its weight in the filled states and at the Fermi level can be too high.", "These states are calculated without spin–orbit coupling, which would split Br 4p and Gd 4f.", "The remaining notes are on the crystal's structure and ground state.", "Without a U, r²SCAN can turn an insulating oxide or halide with moments into a metal.", "r²SCAN can choose the wrong magnetic order in a metal."], "caution": "The crystal's structure or ground state is in some doubt; see the notes after the results.", "structure": {"cell": {"a": 10.9, "b": 3.737, "c": 20.598}, "sites": [["Gd", "4c", 0.1045, 0.25, 0.1704], ["Gd", "4c", 0.1291, 0.25, 0.7559], ["Gd", "4c", 0.1313, 0.25, 0.9206], ["Gd", "4c", 0.1363, 0.25, 0.3313], ["C", "4c", 0.3713, 0.25, 0.3447], ["C", "4c", 0.3807, 0.25, 0.749], ["Br", "4c", 0.3687, 0.25, 0.142], ["Br", "4c", 0.3699, 0.25, 0.5458], ["Br", "4c", 0.3848, 0.25, 0.9452]], "relaxed_in": "r²SCAN", "starting_structure": "a measured one from the Crystallography Open Database"}, "values": {"filled_shells": {"Gd 5d": {"electrons_per_atom": 1.9, "centre_eV": -3.26, "lower_mark_eV": null, "upper_mark_eV": -1.0}, "Gd 4f": {"electrons_per_atom": 7.0, "centre_eV": -5.35, "lower_mark_eV": -5.8, "upper_mark_eV": -5.1}, "C 2p": {"electrons_per_atom": 3.3, "centre_eV": -2.03, "lower_mark_eV": -2.9, "upper_mark_eV": -1.5}, "Br 4p": {"electrons_per_atom": 5.3, "centre_eV": -5.28, "lower_mark_eV": -6.4, "upper_mark_eV": -4.1}}, "states_at_the_fermi_level_per_eV_per_atom": 0.19, "mean_states_per_eV_per_atom_in_ranges_from_the_fermi_level": {"−1.5 to 0 eV": 0.13, "−0.3 to 0 eV": 0.13, "0 to 0.3 eV": 0.21, "0 to 1.5 eV": 0.78}, "shares_at_the_fermi_level_percent": {"Gd 5d": 86, "C 2p": 6, "Br 4p": 4, "Gd 4f": 1, "the rest": 3}, "states_at_the_fermi_level_per_eV_per_atom_of_its_element": {"Gd 5d": 0.37, "Gd 4f": 0.005, "C 2p": 0.049, "Br 4p": 0.024}}, "ground_state": {"method": "r²SCAN", "program": "our DFT code", "energy_above_hull_meV_per_atom": 0, "magnetic_order": "antiferromagnetic", "kind_of_order_is_decided_in_this_method": false}, "notes_on_the_results": {"notes": ["Part of Gd 5d lies far down, among the s bands, which pull its lower mark down to −8.5 eV, so that isn't given as a value.", "Within 1.5 eV of the Fermi level the density of states, per eV and atom and averaged over about 0.1 eV, is highest (2.90) at +1.35 eV. Within 1.5 eV of the Fermi level it is lowest (0.070) at −1.00 eV.", "The remaining notes are on the crystal's structure and ground state.", "The magnetic order is undecided, since the lowest states are too close to rank with confidence."]}, "run_times": {"this_property": ["Our DFT code, r²SCAN single point with density of states, 2 runs (36 atoms, 432-point k-mesh for the density of states, spin-polarised): 83 min (120 k-points) and 2.9 h (210 k-points) on 16 vCPUs (Intel Xeon)."]}}